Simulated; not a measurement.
{"formula": "BaCl2·H2O", "space_group": "Pnma", "property": "point defect", "of": {"defect": "N on O's site"}, "method": {"name": "HSE06 supercell at one k-point, with the atoms held where r²SCAN left them after a search in PBEsol, and corrected for its size", "program": "VASP 6.6.1, with our DFT code for the band gap and the permittivities, and pydefect 0.10.1 for the correction"}, "notes": ["Charges from +1 to −1 were calculated, in a supercell of 72 atoms whose images lie 10.2 Å apart. There, at one mean-value k-point, away from Γ, VASP relaxed ten defect structures with PBEsol, and then, with r²SCAN, the best at each charge that the defect held. A relaxation stops, often at its first step in the second functional, once it is predicted to gain under 4 meV more in the first or 8 meV in the second, and that gain is counted. One that runs out of steps may have up to 50 meV left. The size correction (after Kumagai and Oba) uses a static permittivity of 7.0 to 11.5 by axis.", "Only the nearest neighbours are listed, so longer bonds may be left out.", "The remaining notes are on the crystal's structure and ground state.", "The gap in r²SCAN is typically 20 to 30% too narrow, by our tests."], "caution": "Some of these results are doubtful; see the notes after them.", "values": {"host_band_gap_eV": 6.62, "stable_charges": [1, 0, -1], "transition_levels": [{"charges": "+1/0", "above_valence_band_eV": 2.35, "below_conduction_band_eV": 4.27}, {"charges": "0/-1", "above_valence_band_eV": 2.94, "below_conduction_band_eV": 3.67}]}, "structure": {"cell": {"a": 11, "b": 4.515, "c": 9.124}, "sites": [["Ba", "4c", 0.1916, 0.25, 0.1013], ["O", "4c", 0.1535, 0.25, 0.5912], ["H", "4c", 0.0824, 0.25, 0.6551], ["H", "4c", 0.1185, 0.25, 0.494], ["Cl", "4c", 0.3783, 0.25, 0.8297], ["Cl", "4c", 0.3967, 0.25, 0.377]], "relaxed_in": "r²SCAN", "starting_structure": "a calculated one from the Materials Project"}, "ground_state": {"method": "r²SCAN", "program": "our DFT code", "energy_above_hull_meV_per_atom": 1, "magnetic_order": "none"}, "notes_on_the_results": {"notes": ["VASP then ran HSE06 on three of the defect's structures and on the perfect cell, with the atoms held. Those are the states that were stable in r²SCAN or might become so, and the hybrid hasn't tested any other charge. The valence-band top is the perfect cell's highest level, moved by r²SCAN's step from its k-point to the true top, and the gap of 6.6 eV is HSE06's by our DFT code.", "As the Fermi level rises through the gap, the defect's charge goes from +1 to 0, then −1. (+1/0) lies 2.35 eV above the valence-band top and 4.27 eV below the conduction-band bottom. (0/−1) lies 2.94 eV above the valence-band top and 3.67 eV below the conduction-band bottom.", "Counting from the valence-band top, the study from r²SCAN's energies, in the same gap, has (+1/0) at 2.04 eV; (0/−1) at 2.99 eV.", "At a charge of −1, it has 2 H at 1.02 Å, where O had 2 H at 0.97 Å. At a charge of 0, with one unpaired electron and 89% of the atoms' spin on one N, it has 2 H at 1.03 Å, where O had 2 H at 0.97 Å. At a charge of +1, it has 2 H at 1.03 Å, where O had 2 H at 0.97 Å, and lies 1.0 Å off the site, and 2 H atoms have moved 0.8 to 0.9 Å off their sites.", "HSE06 often makes so wide a gap too narrow, by a few tenths of an eV or, in the widest, by over 2 eV, so levels may lie further from one edge or both than is given, and one just inside the true gap may be missed."], "on_the_method": {"known_error": "Only two deep acceptors' levels were checked, which were 0.06 and 0.13 eV deeper than measured."}}, "run_times": {"this_property": ["Our DFT code, r²SCAN single point (24 atoms, 24 k-points): 13 s on 4 vCPUs (AMD EPYC).", "Our DFT code, HSE06 single point with band energies (24 atoms, 12 k-points, bands at 2 k-points): 88 s on 16 vCPUs (AMD EPYC).", "Our DFT code, r²SCAN single point with band energies (24 atoms, 48 k-points, bands at 4 k-points): 22 s on 4 vCPUs (AMD EPYC).", "Our DFT code, r²SCAN DFPT Γ-point phonons, permittivity and Born charges with their ground state (24 atoms, 24 k-points, further k-points of its own for the field's response): 49 s on 16 vCPUs (AMD EPYC).", "pydefect, finite-size charge corrections, 11 runs: 2 to 3 s each on 4 vCPUs, summing to 26 s.", "Its runs, timed or not, include those on the perfect crystal, and the semilocal search for the defect's structures."]}}